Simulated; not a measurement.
{"formula": "KSr2YI8", "space_group": "P2/m", "property": "electric field gradients and quadrupole couplings", "method": {"name": "r²SCAN+rVV10", "program": "dft", "known_error": "In our tests on 74 crystals, 83 quadrupole couplings of various elements lay typically 10% from the measured ones, and within 25% four times in five, though small ones can be far off."}, "notes": ["The gradients are for atoms at rest. Vzz is the tensor's principal value of largest size. A coupling is the size of eQVzz/h, for the isotope's tabulated quadrupole moment Q (Stone, IAEA, INDC(NDS)-0833, 2021). A site's number counts its element's sites in the structure's order.", "Spin–orbit coupling is left out, which can move the gradients at and beside I. In our tests it moved some heavy elements' by next to nothing, and Bi's in Bi₂Se₃ by over half.", "The remaining notes are on the crystal's structure and ground state.", "The gap of a halide in r²SCAN+rVV10 is typically 25 to 35% too narrow, by our tests.", "With spin–orbit coupling a gap in r²SCAN+rVV10 is usually too narrow, so it needn't be nearer the real one than the gap without."], "caution": "Some of these results are doubtful; see the notes after them.", "structure": {"cell": {"a": 7.227, "b": 9.729, "c": 7.704, "beta": 90.12}, "sites": [["K", "1a", 0, 0, 0], ["Sr", "2l", 0.5, 0.2496, 0.5], ["Y", "1b", 0, 0.5, 0], ["I", "2m", 0.252, 0, 0.6394], ["I", "2n", 0.2357, 0.5, 0.6651], ["I", "4o", 0.2469, 0.2801, 0.1475]], "relaxed_in": "r²SCAN+rVV10", "starting_structure": "a calculated one from the Alexandria database"}, "values": {"sites": {"K": {"Vzz_1e21_V_per_m2": -0.93, "asymmetry": 0.96, "isotope": "39K", "quadrupole_coupling_size_MHz": 1.36, "highest_NQR_line_MHz": 0.777}, "Sr": {"Vzz_1e21_V_per_m2": -1.26, "asymmetry": 0.91, "isotope": "87Sr", "quadrupole_coupling_size_MHz": 9.3, "highest_NQR_line_MHz": 1.44}, "Y": {"Vzz_1e21_V_per_m2": 3.68, "asymmetry": 0.24}, "I1": {"Vzz_1e21_V_per_m2": -8.86, "asymmetry": 0.82, "Vzz_axis": "at 82° to its shortest bond (to Sr)", "isotope": "127I", "quadrupole_coupling_size_MHz": 147, "highest_NQR_line_MHz": 40.2}, "I2": {"Vzz_1e21_V_per_m2": 20.9, "asymmetry": 0.82, "Vzz_axis": "towards a neighbouring Y", "isotope": "127I", "quadrupole_coupling_size_MHz": 347, "highest_NQR_line_MHz": 94.6}, "I3": {"Vzz_1e21_V_per_m2": 18.5, "asymmetry": 0.47, "Vzz_axis": "at 14° to its shortest bond (to Y)", "isotope": "127I", "quadrupole_coupling_size_MHz": 308, "highest_NQR_line_MHz": 88.8}}}, "ground_state": {"method": "r²SCAN+rVV10", "program": "dft", "energy_above_hull_meV_per_atom": 58, "magnetic_order": "none"}, "notes_on_the_results": {"notes": ["By Löwdin's projections, I1's p orbital along the axis of Vzz holds 1.87 electrons, and the two across it 1.81 each on average; I2's p orbital along the axis of Vzz holds 1.71 electrons, and the two across it 1.84 each on average; I3's p orbital along the axis of Vzz holds 1.72 electrons, and the two across it 1.85 each on average. These counts move charge from anions to cations, so they compare only between sites with like neighbours, and to about 0.03 electron. In our tests an imbalance of under 0.2 electron followed the gradient poorly.", "Where the asymmetry is near 1, Vzz's sign and axis say little."]}, "run_times": {"this_property": ["r²SCAN+rVV10 single point with electric field gradients (12 atoms, 72 k-points): 8 s on 16 vCPUs (AMD EPYC).", "r²SCAN+rVV10 single point (12 atoms, 72 k-points): 30 s on 16 vCPUs (Intel Xeon).", "Together these used 10 vCPU-minutes."]}}